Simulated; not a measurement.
{"formula": "Ag2TeSe3", "space_group": "Immm", "property": "band gap", "method": {"name": "HSE06, without phonons or spin–orbit coupling, but for the values that name the coupling", "program": "dft", "known_error": "In our tests HSE06 closed several narrow gaps, of up to 0.3 eV, and an optical one of 0.75 eV. A zero can also be false where the real crystal has a lower symmetry."}, "notes": ["The calculation keeps the crystal's symmetry, so it could miss a gap that needs orbitals or charges to order, or atoms to pair.", "The remaining notes are on the crystal's structure and ground state.", "The crystal lies 14 meV per atom above another structure of this formula, one built by analogy with a form of Ag₂TeS₃, in space group Cc.", "r²SCAN puts Cu's and Ag's filled d levels too high, so such a compound's gap is typically 0.6 to 1.1 eV too narrow, and can close."], "values": {"band_gap_eV": 0.0, "band_gap_with_spin_orbit_eV": 0.0}, "structure": {"cell": {"a": 4.023, "b": 5.676, "c": 11.949}, "sites": [["Ag", "4i", 0, 0, 0.337], ["Te", "2a", 0, 0, 0], ["Se", "2d", 0.5, 0, 0.5], ["Se", "4j", 0.5, 0, 0.1682]], "relaxed_in": "r²SCAN", "starting_structure": "a calculated one from the Alexandria database"}, "ground_state": {"method": "r²SCAN", "program": "dft", "energy_above_hull_meV_per_atom": 14, "band_gap_eV": 0.0, "band_gap_with_spin_orbit_eV": 0.0, "magnetic_order": "none"}, "notes_on_the_results": {"notes": ["The valence and conduction bands overlap, by at least 0.55 eV.", "When HSE06 is made self-consistent with spin–orbit coupling, any gap is still under 0.05 eV."]}, "run_times": {"this_property": ["HSE06 single point with band energies (6 atoms, 135 k-points, bands at 13 k-points): 15 s on 16 vCPUs (AMD EPYC).", "HSE06 single point (6 atoms, 135 k-points): 21 s on 16 vCPUs (Intel Xeon).", "HSE06+SOC single point with band energies (6 atoms, 135 k-points, bands at 4 k-points): 5.5 min on 16 vCPUs (Intel Xeon).", "Together these used 97 vCPU-minutes."]}}